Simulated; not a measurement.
{"subject": "Segregation of P in place of Rh to the Σ5 (310)[001] symmetric tilt boundary of RhAl (CsCl type)", "series": ["Guests in place of Rh at the Σ5 (310)[001] symmetric tilt boundary of RhAl (CsCl type), in which the guest changes", "P in place of Rh at the grain boundaries of RhAl (CsCl type), in which the boundary changes"], "method": "Plane-wave PAW r²SCAN, at a cutoff of 450 eV, with no spin–orbit coupling, zero-point energy or entropy. The periodic cell has 156 sites and one guest for every 0.84 nm² of the boundary, 8.9 Å from its images. Its size is fixed, and its second boundary, whose atoms are held, is 12.7 Å away. The learned potential PET-MAD proposed forms at the boundary from 34 starts. r²SCAN relaxed 4 of those forms, mostly the likeliest to be lowest. The perfect crystal, in a cell of 128 sites, was searched likewise. Throughout, the perfect crystal included, the guest replaces one Rh atom. It may prefer another sort of site, which isn't compared here. A guest beside a vacancy wasn't tried, and a large one may lie lower there. Relaxations ran to 0.015 eV/Å, looser than the program's default, on 5 k-points with a Gaussian smearing of 0.25 eV. Each energy is a single point on 27 k-points, at a smearing of 0.15 eV, with a search for lower electronic states, extrapolated to no smearing. In those the program solves a few k-points and interpolates to the rest, which isn't its default, and the search's trials take a coarser mesh. The other cells' meshes are about as dense. The other methods are such single points on r²SCAN's lowest structures, scaled to their own volume of RhAl: PBEsol (360 eV, lengths × 0.9977) and RPBE (360 eV, lengths × 1.0142). Neighbours are an element's atoms up to 1.25 times as far as its nearest. A Bader charge is left out where the program warned that the basins are ill-defined. A segregation energy is a form's energy less that of the guest's lowest form in the perfect crystal, so a negative one means that the boundary binds it. Whether the guest would dissolve or precipitate isn't tested.", "known_errors": "In our tests on 6 cases in conducting compounds, twice the area moved the lowest segregation energy by 0.03 eV on average (3% of the mean size, and at most 0.05 eV), and the change in the work of separation by 0.02 eV on average (2% of the mean size, and at most 0.03 eV). Harder searches on other potentials found a form over 0.05 eV lower, in the bulk or at the boundary, in 1 of 20 random cases, and on the faces in 1 of 20. The wider cells were of NiAl, RuAl and TiN, the searches were in those, ZrN and TaN, and neither had a silicide or an antisite.", "lab_check": "Too few measurements could be compared to pass or fail our segregation energies in conducting compounds. Against the only one, a loosely measured free energy in NiAl, r²SCAN bound the guest too strongly, by 438% of the measured size.", "clean_boundary": {"method": "r²SCAN", "crystal": "CsCl type", "sigma": 5, "disorientation_deg": 36.87, "energy_J_m2": 1.503, "excess_volume_A": 0.47, "work_of_separation_J_m2": 3.5, "roomiest_hole_radius_A": 2.24, "roomiest_hole_radius_in_the_bulk_A": 1.67, "repeat_in_coincidence_cells": 1, "found_by": "A search of 1,000 trials on interatomic potentials, ranked by the learned PET-MAD, varied the grains' slide, the boundary's number of atoms and its repeat, at the crystal's composition. r²SCAN relaxed the lowest candidates, and this is the lowest of those that ended soundly, or the simplest that ties with it."}, "in_the_perfect_crystal": [{"form": "in place of Rh", "r²SCAN": {"site_without_the_guest": {"neighbours": "8 Al at a mean 2.58 Å and 6 Rh at a mean 2.98 Å", "Voronoi_volume_A3": 13.2}, "guest_to_neighbours_A": {"Al": [2.53, 2.57, 2.57, 2.59, 2.61, 2.62, 2.63, 2.67], "Rh": [2.88, 2.91, 2.93, 3.07, 3.09, 3.11]}, "guest_Voronoi_volume_A3": 13.5, "largest_move_of_the_host_A": 0.07, "guest_Bader_charge_e": -1.58}}], "at_the_boundary": [{"form": "off its site, on the plane, with one Rh site left empty 2.1 Å away", "such_places_per_nm2": 7.13, "r²SCAN": {"site_without_the_guest": {"neighbours": "6 Al at a mean 2.56 Å and 5 Rh at a mean 2.87 Å", "Voronoi_volume_A3": 14.3}, "guest_off_that_site_A": 2.1, "guest_to_neighbours_A": {"Rh": [2.23, 2.27, 2.32, 2.38, 2.53], "Al": [2.34, 2.49]}, "guest_Voronoi_volume_A3": 13.0, "largest_move_of_the_host_A": 0.34, "segregation_energy_eV": -2.61}}, {"form": "off its site, on the plane, with one Rh site (the roomiest) left empty 2.4 Å away", "such_places_per_nm2": 3.56, "r²SCAN": {"site_without_the_guest": {"neighbours": "8 Al at a mean 2.66 Å and 6 Rh at a mean 3.14 Å", "Voronoi_volume_A3": 15.0}, "guest_off_that_site_A": 2.35, "guest_to_neighbours_A": {"Rh": [2.26, 2.27, 2.31, 2.34, 2.34], "Al": [2.42, 2.42]}, "guest_Voronoi_volume_A3": 13.4, "largest_move_of_the_host_A": 0.34, "guest_Bader_charge_e": -0.63, "segregation_energy_eV": -2.41}}, {"form": "in place of Rh, 1.6 Å from the plane", "such_places_per_nm2": 7.13, "r²SCAN": {"site_without_the_guest": {"neighbours": "8 Al at a mean 2.61 Å and 5 Rh at a mean 2.98 Å", "Voronoi_volume_A3": 13.9}, "guest_off_that_site_A": 0.75, "guest_to_neighbours_A": {"Al": [2.37, 2.44, 2.52, 2.74, 2.78, 2.79], "Rh": [2.45, 2.47]}, "guest_Voronoi_volume_A3": 14.5, "largest_move_of_the_host_A": 0.37, "guest_Bader_charge_e": -1.6, "segregation_energy_eV": -1.18}}, {"form": "in place of Rh, 3.1 Å from the plane (the tightest site)", "such_places_per_nm2": 7.13, "r²SCAN": {"site_without_the_guest": {"neighbours": "8 Al at a mean 2.58 Å and 6 Rh at a mean 3.01 Å", "Voronoi_volume_A3": 13.3}, "guest_off_that_site_A": 0.41, "guest_to_neighbours_A": {"Al": [2.41, 2.56, 2.57, 2.6, 2.67, 2.7, 2.78, 2.88], "Rh": [2.52, 2.59, 2.79]}, "guest_Voronoi_volume_A3": 13.4, "largest_move_of_the_host_A": 0.23, "guest_Bader_charge_e": -1.48, "segregation_energy_eV": -0.64}}], "lowest_form": {"segregation_energy_eV": {"r²SCAN": -2.61, "PBEsol": -2.35, "RPBE": -2.21}, "agreement": "The methods agree on the sign. In r²SCAN, PBEsol and RPBE the boundary binds the guest. They span 0.40 eV, or 15% of the largest."}, "cohesion": {"method": "The cell is parted at a weak cut, though not the weakest, by 13 Å of vacuum, with a dipole correction, and relaxed. The change in the work of separation is the guest's energy on the faces less that in its lowest form at the boundary (Rice and Wang's measure), so a positive one strengthens it and a negative one embrittles it. This is ideal brittle parting, with no plasticity, and it matters only as far as the guest gathers there. r²SCAN relaxed 3 of the potential's forms on the faces.", "lab_check": "Too few measurements could be compared to pass or fail our changes to cohesion in conducting compounds. r²SCAN had the right sign for 0 of 2 guests that mechanical tests find to strengthen NiAl's boundaries, or for 2 of 2 with the guest left where the cut finds it. No other compound was checked.", "with_the_guest_in_its_lowest_form_on_or_just_under_either_face": {"form": "in place of Rh, in the outermost plane of a face that ends in Rh", "r²SCAN": {"site_without_the_guest": {"neighbours": "4 Al at a mean 2.46 Å and 3 Rh at a mean 2.92 Å"}, "guest_to_neighbours_A": {"Al": [2.5, 2.52, 2.55, 2.57], "Rh": [2.72, 2.75, 2.85]}, "largest_move_of_the_host_A": 0.22, "guest_Bader_charge_e": -1.44, "change_in_work_function_eV": 0.25, "segregation_energy_eV": -4.22}, "change_in_work_of_separation_eV_per_guest": {"r²SCAN": -1.61, "PBEsol": -1.58, "RPBE": -1.38}, "at_this_coverage": {"r²SCAN": {"J_m2": -0.31, "percent_of_the_clean_work": -8.8}}, "agreement": "The methods agree on the sign. In r²SCAN, PBEsol and RPBE it lowers the work of this parting, which may not be the easiest. They span 0.23 eV, or 14% of the largest."}, "with_the_guest_left_where_that_cut_finds_it": "the same form"}, "structure": {"about": "The lowest form at the boundary, relaxed in r²SCAN, in Å, from the guest outwards. The boundary is normal to z.", "cell": [[8.936, 0.0, 0.0], [0.0, 9.419, 0.0], [0.0, 0.0, 25.427]], "atoms": "P 0.00 0.00 0.00; Rh 1.43 1.06 1.34; Rh -1.60 1.03 -1.24; Rh -1.51 1.03 1.44; Al -0.12 -0.92 -2.15; Rh 1.37 -1.94 0.16; Al -0.08 -0.93 2.31; Rh -1.58 -1.96 0.18; Al -0.06 2.99 0.11; Al -0.05 1.93 -2.91; Al 2.87 -0.85 -1.84; Al 2.93 -0.88 2.11; Al -3.12 -0.90 -1.87; Al -0.04 1.95 3.21; Al -3.08 -0.88 2.12; Al -0.11 -3.68 -1.20; Al -0.09 -3.71 1.45; Al 2.87 2.89 0.10; Rh 1.40 0.04 -3.91; Al -3.04 2.86 0.13; Rh -1.61 0.04 -3.93; Rh 1.40 -2.72 -2.97; Rh -1.61 -2.76 -2.98; Rh 1.43 0.02 4.15; Al 2.81 1.90 -2.85; Rh -1.57 0.03 4.17; Rh 1.42 -2.76 3.21; Rh 1.38 3.83 -1.96; Rh -1.58 -2.76 3.23; Rh -1.60 3.82 -1.96; Rh 1.43 3.81 2.21; Rh 4.37 1.03 -1.18; Rh -1.57 3.82 2.23; Rh 4.40 1.05 1.42; Al -3.13 1.95 -2.98; Al 2.94 1.94 3.22; Rh 4.36 -1.96 0.12; Al 2.87 -3.68 -1.18; Al -3.07 1.93 3.21; Al 2.92 -3.70 1.43; Al -3.08 -3.70 -1.18; Al -3.06 -3.70 1.44; Al -0.10 -1.84 -4.87; Al -0.07 -1.85 5.11; Rh 1.39 2.85 -4.83; Rh -1.59 2.85 -4.84; Rh 4.35 0.02 -3.91; Al -0.10 0.96 -5.77; Al 2.88 -1.84 -4.85; Rh 4.36 -2.76 -2.96; Rh 1.42 2.84 5.10; Al -3.09 -1.84 -4.85; Rh -1.56 2.85 5.10; Rh 4.39 0.01 4.17; Al -0.10 -4.69 -3.86; Al -0.07 0.95 6.02; Rh 4.39 -2.75 3.22; Rh 4.35 3.82 -1.94; Al 2.90 -1.85 5.10; Al -3.06 -1.84 5.10; Rh 4.40 3.83 2.22; Al -0.07 -4.70 4.12; Al 2.88 0.96 -5.78; Al -3.10 0.96 -5.78; Al 2.88 -4.70 -3.86; Al 2.91 0.95 6.03; Al -3.09 -4.71 -3.86; Al -3.06 0.95 6.03; Al 2.91 -4.70 4.12; Rh 1.39 -0.94 -6.75; Al -3.06 -4.70 4.12; Rh -1.59 -0.93 -6.74; Rh 1.39 -3.75 -5.75; Rh -1.60 -3.75 -5.76; Rh 4.35 2.85 -4.84; Rh 1.41 -0.94 6.99; Rh 1.41 -3.75 6.01; Rh -1.57 -0.94 6.99; Rh -1.57 -3.76 6.01; Rh 4.39 2.85 5.11; Al -0.10 3.79 -6.72; Al -0.08 3.78 6.98; Rh 1.39 1.89 -7.64; Rh -1.59 1.89 -7.64; Rh 4.36 -0.93 -6.74; Rh 4.36 -3.75 -5.76; Al -0.10 -2.85 -7.65; Al 2.87 3.79 -6.73; Rh 1.41 1.88 7.90; Rh -1.57 1.88 7.90; Al -3.08 3.78 -6.72; Rh 4.39 -0.94 7.00; Rh 4.39 -3.75 6.01; Al -0.08 -2.85 7.91; Al 2.90 3.78 6.99; Al -3.06 3.79 6.99; Al -0.10 0.01 -8.63; Al 2.88 -2.85 -7.65; Al -3.08 -2.85 -7.65; Al -0.08 0.01 8.88; Al 2.89 -2.85 7.91; Al -3.06 -2.85 7.91; Rh 4.37 1.89 -7.65; Al 2.88 0.01 -8.63; Al -3.08 0.01 -8.63; Rh 4.39 1.89 7.91; Al 2.89 0.01 8.88; Al -3.06 0.01 8.88; Rh 1.39 -1.95 -9.54; Rh -1.58 -1.94 -9.53; Rh 1.39 -4.70 -8.58; Rh -1.59 -4.70 -8.58; Al -0.10 2.82 -9.54; Rh 1.40 -1.95 9.79; Rh 1.40 -4.70 8.83; Rh -1.58 -1.94 9.79; Rh -1.57 -4.70 8.83; Al -0.09 2.81 9.79; Al 2.88 2.82 -9.54; Al -3.07 2.82 -9.54; Al 2.89 2.81 9.79; Al -3.06 2.82 9.79; Rh 1.39 0.91 -10.51; Rh 4.37 -1.94 -9.54; Rh -1.58 0.91 -10.52; Rh 4.37 -4.70 -8.58; Rh 1.40 0.91 10.77; Rh 4.38 -1.95 9.79; Rh -1.58 0.91 10.77; Rh 4.38 -4.70 8.83; Al -0.09 -3.81 -10.65; Al -0.09 -0.98 -11.28; Rh 4.37 0.91 -10.52; Al -0.09 -3.81 10.90; Al -0.09 -0.98 11.54; Rh 4.38 0.91 10.77; Al 2.89 -3.81 -10.65; Al 2.89 -0.98 -11.28; Al -3.07 -3.81 -10.65; Al -3.07 -0.98 -11.28; Al 2.89 -3.81 10.90; Al 2.89 -0.98 11.54; Al -3.07 -3.81 10.90; Rh 1.40 3.69 -11.29; Al -3.07 -0.98 11.54; Rh -1.58 3.69 -11.29; Rh 1.40 3.69 11.55; Rh -1.58 3.69 11.55; Rh 4.38 3.69 -11.29; Al -0.09 1.87 -12.59; Rh 4.38 3.69 11.55; Rh 1.40 -2.69 -12.59; Rh -1.58 -2.69 -12.59; Al 2.89 1.87 -12.59; Al -3.07 1.87 -12.59; Rh 4.38 -2.69 -12.59"}, "run_times": ["relaxations with the learned potential PET-MAD, which propose the guest's sites, 3 runs (128 to 156 atoms): 81 to 130 s each on 16 vCPUs (AMD EPYC).", "r²SCAN relaxation, 8 runs (128 to 156 atoms): 104 to 278 s each on 8 vCPUs (AMD EPYC).", "r²SCAN single point, with a search for lower electronic states, in the DFT code (128 atoms): 32 s on one H100.", "r²SCAN single point, with a search for lower electronic states, in the DFT code, 6 runs (128 to 156 atoms): 186 to 1,532 s each on 16 vCPUs (AMD EPYC, Intel Xeon).", "PBEsol stresses of the perfect crystal, for its lattice, in the DFT code (2 atoms): 10 s on 16 vCPUs (AMD EPYC).", "PBEsol single point, with a search for lower electronic states, in the DFT code, 4 runs (128 to 156 atoms): 15 to 37 s each on one H200.", "PBEsol single point, with a search for lower electronic states, in the DFT code (128 atoms): 21 s on one H100.", "RPBE stresses of the perfect crystal, for its lattice, in the DFT code (2 atoms): 8 s on 16 vCPUs (AMD EPYC).", "RPBE single point, with a search for lower electronic states, in the DFT code, 5 runs (128 to 156 atoms): 17 to 36 s each on one H200.", "PBEsol single point, with a search for lower electronic states, in the DFT code (156 atoms): 213 s on 16 vCPUs (AMD EPYC).", "RPBE single point, with a search for lower electronic states, in the DFT code (156 atoms): 217 s on 16 vCPUs (AMD EPYC).", "r²SCAN relaxation, 2 runs (156 atoms): 18 s each on one H200.", "r²SCAN relaxation, 3 runs (156 atoms): 189 to 627 s each on 16 vCPUs (AMD EPYC, Intel Xeon).", "r²SCAN single point, with a search for lower electronic states, in the DFT code, 2 runs (156 atoms): 57 to 58 s each on one H200."]}